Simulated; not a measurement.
{"subject": "Diffusion of Li along the Σ3 (112)[1-10] symmetric tilt boundary of Cu (fcc)", "series": ["Solutes and the host's own atoms diffusing along the Σ3 (112)[1-10] symmetric tilt boundary of Cu (fcc), in which the moving element changes", "Diffusion of Li along grain boundaries of Cu (fcc), in which the boundary changes", "Diffusion of Li along the Σ3 (112)[1-10] symmetric tilt boundary of metals, in which the host changes"], "method": "Plane-wave PAW r²SCAN, at a cutoff of 450 eV, with no spin–orbit coupling, zero-point energy, tunnelling or entropy. The periodic cell has 232 sites and one defect, 8.0 Å from its images. Its size is fixed, as are the atoms at its second boundary, 21.3 Å away. The perfect crystal's cell has 108 sites, and meshes that are about as dense. A learned potential proposed the defect's forms and the hops between them, some of several atoms at once, within about 4.5 Å of the boundary. An optimiser of ours then relaxed on r²SCAN's forces the forms that might be lowest, and the forms and saddles of the lowest routes, aiming at 0.03 eV/Å, on 6 k-points and with a Gaussian smearing of 0.25 eV. Those runs had no spin. Hops in which atoms pass from site to site in a ring round the cell were left out. Each relaxed hop was traced from end to end, in steps that move no atom by more than about 1 Å, so a short one may have no points but its ends and its top. No frequencies were calculated. Each energy is a single point on 21 k-points, with a search for lower electronic states, extrapolated from a smearing of 0.15 eV. There the program solves a few k-points and interpolates to the rest, and the search's trials take a coarser mesh. The other methods are such single points on r²SCAN's deciding structures, on 21 k-points, scaled to their own volume of Cu: PBEsol (360 eV, lengths × 0.9964) and RPBE (360 eV, lengths × 1.0269). Lengths, charges and moments are r²SCAN's. A route is a chain of hops that carries Li on without end, at least partly along the named direction, and its migration barrier is its highest point over that defect's lowest form. A guest and its vacancy or extra atom travel together, within about half the cell's width, so routes on which they part are left out. Each activation energy counts from the lowest state in its own cell, so where the boundary binds the mover it can have a higher one than the crystal and still carry more. An activation energy adds the cost of forming that defect from the lowest state of Li in the same cell, with the host's atoms taken from or given to the perfect crystal.", "known_errors": "In random cases without a gap, a second search, twice as hard and on another potential, changed the easiest direction's value by 0.03 eV on average (2% of the mean value), and by over 0.1 eV in 4 of 32, and the other direction's by 0.02 eV on average (1% of the mean value), and by over 0.1 eV in 3 of 32. In tests, mostly of metals' grain boundaries, a new search in a cell of about twice the area changed the easiest direction's value by 0.15 eV on average (8% of the mean value), and by over 0.1 eV in 7 of 12, and the other direction's by 0.13 eV on average (6% of the mean value), and by over 0.1 eV in 3 of 11. One ordered boundary or interface at 0 K isn't a real one, which is more disordered and has many routes.", "lab_check": "This sort missed its lab check, of activation energies in metals. Differences between guests in one metal were off by 0.41 eV, or 148% of their measured size. Differences between metals' self-diffusion were off by 0.50 eV, or 54% of their measured size. Most guests' measurements are of the triple product, which includes segregation, and were compared with the route's top over the guest in the perfect crystal. The median of three of our higher-energy boundaries stood for a polycrystal. Each was taken in its easiest direction, though a real polycrystal needs the harder ones too.", "clean_boundary": {"method": "r²SCAN", "crystal": "fcc", "sigma": 3, "disorientation_deg": 60.0, "energy_J_m2": 0.657, "excess_volume_A": 0.1, "work_of_separation_J_m2": 2.94, "roomiest_hole_radius_A": 1.91, "roomiest_hole_radius_in_the_bulk_A": 1.79, "repeat_in_coincidence_cells": 1, "found_by": "A search of 1,000 trials on interatomic potentials, ranked by the learned PET-MAD, varied the grains' slide, the boundary's number of atoms and its repeat, at the crystal's composition. r²SCAN relaxed the lowest candidates, and this is the lowest of those that ended soundly, or the simplest that ties with it."}, "doubts": ["Some of these results are doubtful; see the notes after them."], "in_the_perfect_crystal": [{"defect": "Li on a site", "searched": {"PET-MAD": {"starts": 5, "forms": 1}, "r²SCAN": {"forms": 1}}, "forms": [{"form": "A", "Li": {"neighbours_A": {"Cu": [2.54, 2.54, 2.54, 2.54, 2.54, 2.54, 2.54, 2.54, 2.54, 2.54, 2.54, 2.54]}, "next_atom_beyond_those_A": 3.56, "Voronoi_volume_A3": 11.6, "from_the_nearest_Cu_site_A": 0.0, "Bader_charge_e": 0.84}, "over_the_lowest_form_eV": {"r²SCAN": 0.0}}], "lowest_form_over_the_lowest_state_of_Li_here_eV": {"r²SCAN": 0.0, "PBEsol": 0.0, "RPBE": 0.0}}, {"defect": "Li in place of Cu, with one Cu vacancy", "searched": {"PET-MAD": {"starts": 20, "forms": 9, "paths": 26}, "r²SCAN": {"forms": 9, "paths": 2, "further_tops_looked_at": 8}}, "forms": [{"form": "A", "Li": {"neighbours_A": {"Cu": [2.5, 2.5, 2.5, 2.5, 2.53, 2.53, 2.59, 2.59, 2.59, 2.59, 2.65]}, "next_atom_beyond_those_A": 3.43, "Voronoi_volume_A3": 12.8, "from_the_nearest_Cu_site_A": 0.14, "Bader_charge_e": 0.84}, "emptiest_Cu_site_before_it_was_emptied": {"neighbours_A": {"Cu": [2.53, 2.53, 2.53, 2.53, 2.53, 2.53, 2.53, 2.53, 2.53, 2.53, 2.53, 2.53]}, "next_atom_beyond_those_A": 3.58, "Voronoi_volume_A3": 11.4}, "nearest_atom_to_that_site_now_A": 2.39, "Li_to_that_A": 2.39, "over_the_lowest_form_eV": {"r²SCAN": 0.0}}, {"form": "B", "Li": {"neighbours_A": {"Cu": [2.53, 2.53, 2.53, 2.53, 2.54, 2.54, 2.54, 2.54, 2.54, 2.54, 2.55, 2.56]}, "next_atom_beyond_those_A": 3.55, "Voronoi_volume_A3": 11.6, "from_the_nearest_Cu_site_A": 0.02, "Bader_charge_e": 0.84}, "emptiest_Cu_site_before_it_was_emptied": {"neighbours_A": {"Cu": [2.53, 2.53, 2.53, 2.53, 2.53, 2.53, 2.53, 2.53, 2.53, 2.53, 2.53, 2.53]}, "next_atom_beyond_those_A": 3.58, "Voronoi_volume_A3": 11.4}, "nearest_atom_to_that_site_now_A": 2.48, "Li_to_that_A": 5.04, "over_the_lowest_form_eV": {"r²SCAN": 0.02}}, {"form": "C", "Li": {"neighbours_A": {"Cu": [2.54, 2.54, 2.54, 2.54, 2.54, 2.54, 2.54, 2.54, 2.54, 2.54, 2.54, 2.54]}, "next_atom_beyond_those_A": 3.56, "Voronoi_volume_A3": 11.6, "from_the_nearest_Cu_site_A": 0.01, "Bader_charge_e": 0.84}, "emptiest_Cu_site_before_it_was_emptied": {"neighbours_A": {"Cu": [2.53, 2.53, 2.53, 2.53, 2.53, 2.53, 2.53, 2.53, 2.53, 2.53, 2.53, 2.53]}, "next_atom_beyond_those_A": 3.58, "Voronoi_volume_A3": 11.4}, "nearest_atom_to_that_site_now_A": 2.5, "Li_to_that_A": 6.19, "over_the_lowest_form_eV": {"r²SCAN": 0.04}}, {"form": "D", "Li": {"neighbours_A": {"Cu": [2.53, 2.53, 2.54, 2.54, 2.54, 2.54, 2.54, 2.54, 2.54, 2.55, 2.55, 2.55]}, "next_atom_beyond_those_A": 3.55, "Voronoi_volume_A3": 11.6, "from_the_nearest_Cu_site_A": 0.01, "Bader_charge_e": 0.84}, "emptiest_Cu_site_before_it_was_emptied": {"neighbours_A": {"Cu": [2.53, 2.53, 2.53, 2.53, 2.53, 2.53, 2.53, 2.53, 2.53, 2.53, 2.53, 2.53]}, "next_atom_beyond_those_A": 3.58, "Voronoi_volume_A3": 11.4}, "nearest_atom_to_that_site_now_A": 2.49, "Li_to_that_A": 4.37, "over_the_lowest_form_eV": {"r²SCAN": 0.04}}], "lowest_form_over_the_lowest_state_of_Li_here_eV": {"r²SCAN": 1.12, "PBEsol": 1.21, "RPBE": 0.97}, "main_hops": [{"hop": 1, "between_forms": ["A", "A"], "atoms_that_move_A": [["Li", 2.26]], "Li_at_the_top": {"neighbours_A": {"Cu": [2.33, 2.33, 2.33, 2.33, 2.76, 2.76, 2.77, 2.77]}, "next_atom_beyond_those_A": 3.29, "Voronoi_volume_A3": 14.5, "Bader_charge_e": 0.85}, "top_over_its_two_ends_eV": {"r²SCAN": [0.29, 0.29]}, "top_over_the_lowest_form_eV": {"r²SCAN": 0.29}}, {"hop": 2, "between_forms": ["A", "D"], "atoms_that_move_A": [["Cu", 2.46]], "Cu_at_the_top": {"neighbours_A": {"Cu": [2.33, 2.33, 2.33, 2.34, 2.7, 2.73, 2.73, 2.74]}, "next_atom_beyond_those_A": 3.2, "Voronoi_volume_A3": 14.3, "Bader_charge_e": 0.06}, "top_over_its_two_ends_eV": {"r²SCAN": [0.77, 0.73]}, "top_over_the_lowest_form_eV": {"r²SCAN": 0.77}}], "lowest_route_in_any_direction": {"hops_in_a_repeat": 7, "repeat_A": 2.53, "highest_hop": 2, "migration_barrier_eV": {"r²SCAN": 0.77, "PBEsol": 0.78, "RPBE": 0.66}}}, {"defect": "Li as an interstitial, or on a site beside an interstitial Cu atom", "not_calculated": "The learned potential put this defect's forms, and any routes that it found, over 1 eV above another's."}], "at_the_boundary": [{"defect": "Li on a site", "searched": {"PET-MAD": {"starts": 28, "forms": 12}, "r²SCAN": {"forms": 5}}, "forms": [{"form": "A", "Li": {"height_A": 0.9, "neighbours_A": {"Cu": [2.46, 2.47, 2.47, 2.54, 2.54, 2.55, 2.55, 2.59, 2.77, 2.77, 2.85, 2.86, 3.09]}, "next_atom_beyond_those_A": 3.48, "Voronoi_volume_A3": 12.5, "from_the_nearest_Cu_site_A": 0.06, "Bader_charge_e": 0.85}, "over_the_lowest_form_eV": {"r²SCAN": 0.0}}, {"form": "B", "Li": {"height_A": 3.2, "neighbours_A": {"Cu": [2.46, 2.47, 2.48, 2.54, 2.54, 2.56, 2.56, 2.71, 2.71, 2.74, 2.74, 2.84, 2.86]}, "next_atom_beyond_those_A": 3.51, "Voronoi_volume_A3": 12.4, "from_the_nearest_Cu_site_A": 0.06, "Bader_charge_e": 0.85}, "over_the_lowest_form_eV": {"r²SCAN": 0.04}}, {"form": "C", "Li": {"height_A": 1.53, "neighbours_A": {"Cu": [2.51, 2.51, 2.54, 2.54, 2.57, 2.57, 2.62, 2.62, 2.67, 2.67, 2.69, 2.79, 2.79]}, "next_atom_beyond_those_A": 3.56, "Voronoi_volume_A3": 12.3, "from_the_nearest_Cu_site_A": 0.04, "Bader_charge_e": 0.85}, "over_the_lowest_form_eV": {"r²SCAN": 0.08}}], "lowest_form_over_the_lowest_state_of_Li_here_eV": {"r²SCAN": 0.0, "PBEsol": 0.0, "RPBE": 0.0}}, {"defect": "Li in place of Cu, with one Cu vacancy", "searched": {"PET-MAD": {"starts": 272, "forms": 270, "paths": 933}, "r²SCAN": {"forms": 36, "paths": 32, "further_tops_looked_at": 16}}, "forms": [{"form": "A", "Li": {"height_A": 1.63, "neighbours_A": {"Cu": [2.37, 2.51, 2.51, 2.67, 2.67, 2.86, 2.87, 2.93, 2.93, 2.94]}, "next_atom_beyond_those_A": 3.11, "Voronoi_volume_A3": 15.2, "from_the_nearest_Cu_site_A": 0.9, "Bader_charge_e": 0.86}, "emptiest_Cu_site_before_it_was_emptied": {"height_A": 0.14, "neighbours_A": {"Cu": [2.41, 2.44, 2.49, 2.49, 2.53, 2.53, 2.54, 2.54, 2.55, 2.55, 2.56]}, "next_atom_beyond_those_A": 3.46, "Voronoi_volume_A3": 11.7}, "nearest_atom_to_that_site_now_A": 1.52, "Li_to_that_A": 1.52, "over_the_lowest_form_eV": {"r²SCAN": 0.0}}, {"form": "B", "Li": {"height_A": 0.97, "neighbours_A": {"Cu": [2.45, 2.47, 2.54, 2.57, 2.57, 2.64, 2.68, 2.7, 2.74, 2.83, 2.87, 2.97]}, "next_atom_beyond_those_A": 3.36, "Voronoi_volume_A3": 13.7, "from_the_nearest_Cu_site_A": 0.31, "Bader_charge_e": 0.85}, "emptiest_Cu_site_before_it_was_emptied": {"height_A": 0.92, "neighbours_A": {"Cu": [2.42, 2.42, 2.45, 2.45, 2.45, 2.45, 2.49, 2.49, 2.52, 2.53, 2.53, 2.93]}, "next_atom_beyond_those_A": 3.57, "Voronoi_volume_A3": 11.0}, "nearest_atom_to_that_site_now_A": 2.16, "Li_to_that_A": 2.16, "over_the_lowest_form_eV": {"r²SCAN": 0.02}}, {"form": "C", "Li": {"height_A": 0.88, "neighbours_A": {"Cu": [2.45, 2.47, 2.47, 2.53, 2.53, 2.55, 2.55, 2.56, 2.72, 2.73, 2.8, 2.8]}, "next_atom_beyond_those_A": 3.21, "Voronoi_volume_A3": 12.3, "from_the_nearest_Cu_site_A": 0.03, "Bader_charge_e": 0.84}, "emptiest_Cu_site_before_it_was_emptied": {"height_A": 2.96, "neighbours_A": {"Cu": [2.42, 2.42, 2.43, 2.43, 2.46, 2.46, 2.48, 2.5, 2.5, 2.53, 2.53]}, "next_atom_beyond_those_A": 3.19, "Voronoi_volume_A3": 11.0}, "nearest_atom_to_that_site_now_A": 2.3, "Li_to_that_A": 4.29, "over_the_lowest_form_eV": {"r²SCAN": 0.07}}, {"form": "D", "Li": {"height_A": 0.86, "neighbours_A": {"Cu": [2.41, 2.46, 2.47, 2.56, 2.57, 2.61, 2.69, 2.77, 2.8, 2.83, 2.89]}, "next_atom_beyond_those_A": 3.16, "Voronoi_volume_A3": 14.0, "from_the_nearest_Cu_site_A": 0.18, "Bader_charge_e": 0.85}, "emptiest_Cu_site_before_it_was_emptied": {"height_A": 0.87, "neighbours_A": {"Cu": [2.44, 2.45, 2.45, 2.5, 2.5, 2.53, 2.53, 2.56, 2.71, 2.71, 2.79, 2.79]}, "next_atom_beyond_those_A": 3.19, "Voronoi_volume_A3": 12.0}, "nearest_atom_to_that_site_now_A": 2.29, "Li_to_that_A": 2.35, "over_the_lowest_form_eV": {"r²SCAN": 0.2}}, {"form": "E", "Li": {"height_A": 0.91, "neighbours_A": {"Cu": [2.45, 2.47, 2.49, 2.52, 2.52, 2.56, 2.58, 2.59, 2.73, 2.74, 2.85, 2.85, 3.04]}, "next_atom_beyond_those_A": 3.46, "Voronoi_volume_A3": 12.4, "from_the_nearest_Cu_site_A": 0.13, "Bader_charge_e": 0.85}, "emptiest_Cu_site_before_it_was_emptied": {"height_A": 0.14, "neighbours_A": {"Cu": [2.41, 2.44, 2.49, 2.49, 2.53, 2.53, 2.54, 2.54, 2.55, 2.55, 2.56]}, "next_atom_beyond_those_A": 3.46, "Voronoi_volume_A3": 11.7}, "nearest_atom_to_that_site_now_A": 2.23, "Li_to_that_A": 3.62, "over_the_lowest_form_eV": {"r²SCAN": 0.24}}, {"form": "F", "Li": {"height_A": 1.13, "neighbours_A": {"Cu": [2.38, 2.42, 2.44, 2.45, 2.47, 2.52, 2.54, 2.54, 2.59, 2.63, 2.66]}, "next_atom_beyond_those_A": 3.41, "Voronoi_volume_A3": 11.8, "from_the_nearest_Cu_site_A": 0.1, "Bader_charge_e": 0.84}, "emptiest_Cu_site_before_it_was_emptied": {"height_A": 0.92, "neighbours_A": {"Cu": [2.42, 2.42, 2.45, 2.45, 2.45, 2.45, 2.49, 2.49, 2.52, 2.53, 2.53, 2.93]}, "next_atom_beyond_those_A": 3.57, "Voronoi_volume_A3": 11.0}, "nearest_atom_to_that_site_now_A": 2.24, "Li_to_that_A": 4.33, "over_the_lowest_form_eV": {"r²SCAN": 0.24}}, {"form": "G", "Li": {"height_A": 0.24, "neighbours_A": {"Cu": [2.35, 2.46, 2.46, 2.55, 2.56, 2.56, 2.61, 2.61, 2.62, 2.62]}, "next_atom_beyond_those_A": 3.38, "Voronoi_volume_A3": 13.2, "from_the_nearest_Cu_site_A": 0.2, "Bader_charge_e": 0.84}, "emptiest_Cu_site_before_it_was_emptied": {"height_A": 1.11, "neighbours_A": {"Cu": [2.45, 2.45, 2.47, 2.47, 2.48, 2.51, 2.51, 2.53, 2.53, 2.56, 2.56]}, "next_atom_beyond_those_A": 3.45, "Voronoi_volume_A3": 11.6}, "nearest_atom_to_that_site_now_A": 2.36, "Li_to_that_A": 2.36, "over_the_lowest_form_eV": {"r²SCAN": 0.3}}, {"form": "H", "Li": {"height_A": 1.1, "neighbours_A": {"Cu": [2.44, 2.44, 2.46, 2.47, 2.48, 2.56, 2.56, 2.57, 2.58, 2.58, 2.66]}, "next_atom_beyond_those_A": 3.47, "Voronoi_volume_A3": 12.0, "from_the_nearest_Cu_site_A": 0.02, "Bader_charge_e": 0.84}, "emptiest_Cu_site_before_it_was_emptied": {"height_A": 0.87, "neighbours_A": {"Cu": [2.44, 2.45, 2.45, 2.5, 2.5, 2.53, 2.53, 2.56, 2.71, 2.71, 2.79, 2.79]}, "next_atom_beyond_those_A": 3.19, "Voronoi_volume_A3": 12.0}, "nearest_atom_to_that_site_now_A": 2.32, "Li_to_that_A": 4.98, "over_the_lowest_form_eV": {"r²SCAN": 0.42}}], "main_hops": [{"hop": 1, "between_forms": ["D", "D"], "atoms_that_move_A": [["Li", 2.16]], "Li_at_the_top": {"height_A": 0.77, "neighbours_A": {"Cu": [2.3, 2.35, 2.56, 2.64, 2.64, 2.69, 2.75, 2.75]}, "next_atom_beyond_those_A": 3.24, "Voronoi_volume_A3": 15.6, "Bader_charge_e": 0.86}, "top_over_its_two_ends_eV": {"r²SCAN": [0.16, 0.16]}, "top_over_the_lowest_form_eV": {"r²SCAN": 0.35}}, {"hop": 2, "between_forms": ["one that isn't listed", "E"], "atoms_that_move_A": [["Cu", 2.42]], "Cu_at_the_top": {"height_A": 0.29, "neighbours_A": {"Cu": [2.35, 2.38, 2.4, 2.43, 2.56, 2.63, 2.79, 2.91], "Li": [2.57]}, "next_atom_beyond_those_A": 3.11, "Voronoi_volume_A3": 13.7, "Bader_charge_e": -0.03}, "top_over_the_lowest_form_eV": {"r²SCAN": 0.44}}, {"hop": 3, "between_forms": ["D", "E"], "atoms_that_move_A": [["Cu", 2.23]], "Cu_at_the_top": {"height_A": 0.22, "neighbours_A": {"Cu": [2.4, 2.41, 2.43, 2.44]}, "next_atom_beyond_those_A": 2.69, "Voronoi_volume_A3": 14.7, "Bader_charge_e": 0.02}, "top_over_its_two_ends_eV": {"r²SCAN": [0.3, 0.25]}, "top_over_the_lowest_form_eV": {"r²SCAN": 0.49}}, {"hop": 4, "between_forms": ["F", "one that isn't listed"], "atoms_that_move_A": [["Cu", 2.2]], "Cu_at_the_top": {"height_A": 0.1, "neighbours_A": {"Cu": [2.29, 2.38, 2.38, 2.39, 2.58, 2.6, 2.71, 2.9]}, "next_atom_beyond_those_A": 3.01, "Voronoi_volume_A3": 13.8, "Bader_charge_e": 0.04}, "top_over_the_lowest_form_eV": {"r²SCAN": 0.73}}, {"hop": 5, "between_forms": ["A", "G"], "atoms_that_move_A": [["Cu", 2.76], ["Li", 1.4]], "Li_at_the_top": {"height_A": 0.01, "neighbours_A": {"Cu": [2.33, 2.36, 2.43, 2.44, 2.45, 2.45, 2.56, 2.56, 2.61, 2.62]}, "next_atom_beyond_those_A": 3.28, "Voronoi_volume_A3": 11.6, "Bader_charge_e": 0.83}, "top_over_its_two_ends_eV": {"r²SCAN": [0.77, 0.48]}, "top_over_the_lowest_form_eV": {"r²SCAN": 0.77}}, {"hop": 6, "between_forms": ["one that isn't listed", "one that isn't listed"], "atoms_that_move_A": [["Cu", 2.48]], "Cu_at_the_top": {"height_A": 0.58, "neighbours_A": {"Cu": [2.31, 2.34, 2.41, 2.55, 2.56, 2.67, 2.68], "Li": [2.53]}, "next_atom_beyond_those_A": 3.21, "Voronoi_volume_A3": 14.5, "Bader_charge_e": -0.0}, "top_over_the_lowest_form_eV": {"r²SCAN": 0.81}}, {"hop": 7, "between_forms": ["H", "F"], "atoms_that_move_A": [["Cu", 2.12]], "Cu_at_the_top": {"height_A": 1.08, "neighbours_A": {"Cu": [2.31, 2.39, 2.43, 2.43, 2.5, 2.64, 2.74, 2.92]}, "next_atom_beyond_those_A": 3.08, "Voronoi_volume_A3": 14.3, "Bader_charge_e": 0.08}, "top_over_its_two_ends_eV": {"r²SCAN": [0.4, 0.58]}, "top_over_the_lowest_form_eV": {"r²SCAN": 0.82}}], "lowest_route_along_[1-10]": {"hops_in_a_repeat": 5, "repeat_A": {"[1-10]": 2.53, "[11-1]": 0.0}, "highest_hop": 3, "migration_barrier_eV": {"r²SCAN": 0.49, "PBEsol": 0.53, "RPBE": 0.41}}, "lowest_route_along_[11-1]": {"hops_in_a_repeat": 23, "repeat_A": {"[1-10]": 0.0, "[11-1]": 6.19}, "highest_hop": 7, "migration_barrier_eV": {"r²SCAN": 0.82, "PBEsol": 0.84, "RPBE": 0.7}}}, {"defect": "Li as an interstitial, or on a site beside an interstitial Cu atom", "searched": {"PET-MAD": {"starts": 181, "forms": 48, "paths": 666}, "r²SCAN": {"forms": 11, "paths": 8, "further_tops_looked_at": 16}}, "forms": [{"form": "A", "Li": {"height_A": 0.87, "neighbours_A": {"Cu": [2.47, 2.51, 2.52, 2.55, 2.56, 2.59, 2.59, 2.61]}, "next_atom_beyond_those_A": 2.89, "Voronoi_volume_A3": 13.6, "from_the_nearest_Cu_site_A": 0.09, "Bader_charge_e": 0.85}, "Cu_atom_farthest_off_a_site": {"height_A": 0.11, "neighbours_A": {"Cu": [2.21, 2.22, 2.32, 2.34, 2.36, 2.48, 2.48, 2.5, 2.67, 2.79]}, "next_atom_beyond_those_A": 3.35, "Voronoi_volume_A3": 10.8, "from_the_nearest_Cu_site_A": 1.33}, "Li_to_that_A": 3.59, "host_atoms_well_off_their_sites": 2, "over_the_lowest_form_eV": {"r²SCAN": 0.0}}, {"form": "B", "Li": {"height_A": 1.1, "neighbours_A": {"Cu": [2.09, 2.17, 2.18, 2.37, 2.38, 2.39, 2.4, 2.47]}, "next_atom_beyond_those_A": 2.76, "Voronoi_volume_A3": 10.1, "from_the_nearest_Cu_site_A": 1.78, "Bader_charge_e": 0.81}, "host_atoms_well_off_their_sites": 8, "over_the_lowest_form_eV": {"r²SCAN": 0.05}}, {"form": "C", "Li": {"height_A": 0.99, "neighbours_A": {"Cu": [2.5, 2.53, 2.54, 2.55, 2.58, 2.59, 2.62, 2.64, 2.64, 2.67, 2.79, 2.81]}, "next_atom_beyond_those_A": 3.46, "Voronoi_volume_A3": 13.0, "from_the_nearest_Cu_site_A": 0.5, "Bader_charge_e": 0.85}, "Cu_atom_farthest_off_a_site": {"height_A": 1.08, "neighbours_A": {"Cu": [2.21, 2.22, 2.33, 2.34, 2.37, 2.49, 2.5, 2.64, 2.78], "Li": [2.5]}, "next_atom_beyond_those_A": 3.32, "Voronoi_volume_A3": 10.8, "from_the_nearest_Cu_site_A": 1.61}, "Li_to_that_A": 2.5, "host_atoms_well_off_their_sites": 4, "over_the_lowest_form_eV": {"r²SCAN": 0.12}}, {"form": "D", "Li": {"height_A": 0.2, "neighbours_A": {"Cu": [2.35, 2.41, 2.48, 2.49, 2.5, 2.52, 2.64, 2.65, 2.66, 2.66]}, "next_atom_beyond_those_A": 2.93, "Voronoi_volume_A3": 12.5, "from_the_nearest_Cu_site_A": 0.16, "Bader_charge_e": 0.84}, "Cu_atom_farthest_off_a_site": {"height_A": 0.09, "neighbours_A": {"Cu": [2.2, 2.22, 2.29, 2.38, 2.44, 2.48, 2.51, 2.75, 2.75], "Li": [2.35]}, "next_atom_beyond_those_A": 3.31, "Voronoi_volume_A3": 10.7, "from_the_nearest_Cu_site_A": 1.38}, "Li_to_that_A": 2.35, "host_atoms_well_off_their_sites": 2, "over_the_lowest_form_eV": {"r²SCAN": 0.15}}, {"form": "E", "Li": {"height_A": 0.03, "neighbours_A": {"Cu": [2.36, 2.37, 2.43, 2.45, 2.46, 2.51, 2.55, 2.59, 2.62, 2.68]}, "next_atom_beyond_those_A": 3.0, "Voronoi_volume_A3": 12.1, "from_the_nearest_Cu_site_A": 0.96, "Bader_charge_e": 0.84}, "Cu_atom_farthest_off_a_site": {"height_A": 1.08, "neighbours_A": {"Cu": [2.2, 2.22, 2.3, 2.35, 2.45, 2.48, 2.49, 2.73, 2.76], "Li": [2.37]}, "next_atom_beyond_those_A": 3.37, "Voronoi_volume_A3": 10.7, "from_the_nearest_Cu_site_A": 1.61}, "Li_to_that_A": 2.37, "host_atoms_well_off_their_sites": 2, "over_the_lowest_form_eV": {"r²SCAN": 0.21}}], "main_hops": [{"hop": 1, "between_forms": ["B", "B"], "atoms_that_move_A": [["Li", 2.53]], "Li_at_the_top": {"height_A": 1.07, "neighbours_A": {"Cu": [2.04, 2.23, 2.24, 2.29, 2.3]}, "next_atom_beyond_those_A": 2.76, "Voronoi_volume_A3": 11.3, "Bader_charge_e": 0.82}, "top_over_its_two_ends_eV": {"r²SCAN": [0.16, 0.16]}, "top_over_the_lowest_form_eV": {"r²SCAN": 0.21}}, {"hop": 2, "between_forms": ["B", "D"], "atoms_that_move_A": [["Li", 1.7], ["Cu", 1.62]], "Li_at_the_top": {"height_A": 0.62, "neighbours_A": {"Cu": [2.2, 2.22, 2.25, 2.39, 2.39, 2.47, 2.53]}, "next_atom_beyond_those_A": 2.88, "Voronoi_volume_A3": 11.6, "Bader_charge_e": 0.83}, "top_over_its_two_ends_eV": {"r²SCAN": [0.37, 0.27]}, "top_over_the_lowest_form_eV": {"r²SCAN": 0.42}}, {"hop": 3, "between_forms": ["C", "one that isn't listed"], "atoms_that_move_A": [["Cu", 2.1], ["Cu", 1.76], ["Cu", 0.82]], "Cu_at_the_top": {"height_A": 0.47, "neighbours_A": {"Cu": [2.24, 2.26, 2.26, 2.41, 2.41, 2.44, 2.46, 2.65]}, "next_atom_beyond_those_A": 2.95, "Voronoi_volume_A3": 11.6, "Bader_charge_e": -0.06}, "top_over_the_lowest_form_eV": {"r²SCAN": 0.49}}, {"hop": 4, "between_forms": ["E", "D"], "atoms_that_move_A": [["Cu", 2.13], ["Cu", 2.12], ["Li", 0.91]], "Li_at_the_top": {"height_A": 0.11, "neighbours_A": {"Cu": [2.44, 2.47, 2.49, 2.55, 2.57, 2.58, 2.59, 2.6, 2.65, 2.69, 2.92, 3.02]}, "next_atom_beyond_those_A": 3.41, "Voronoi_volume_A3": 12.9, "Bader_charge_e": 0.85}, "top_over_its_two_ends_eV": {"r²SCAN": [0.33, 0.39]}, "top_over_the_lowest_form_eV": {"r²SCAN": 0.53}}], "lowest_route_along_[1-10]": {"hops_in_a_repeat": 1, "repeat_A": {"[1-10]": 2.53, "[11-1]": 0.0}, "highest_hop": 1, "migration_barrier_eV": {"r²SCAN": 0.21, "PBEsol": 0.18, "RPBE": 0.21}}, "lowest_route_along_[11-1]": {"hops_in_a_repeat": 6, "repeat_A": {"[1-10]": 2.53, "[11-1]": 6.19}, "highest_hop": 4, "migration_barrier_eV": {"r²SCAN": 0.53, "PBEsol": 0.56, "RPBE": 0.45}}}], "result": {"in the perfect crystal": {"carried_in_r²SCAN_by": "Li in place of Cu, with one Cu vacancy", "activation_energy_eV": {"r²SCAN": 1.89, "PBEsol": 2.0, "RPBE": 1.63}}, "along [1-10]": {"carried_in_r²SCAN_by": "Li in place of Cu, with one Cu vacancy", "activation_energy_eV": {"r²SCAN": 1.24, "PBEsol": 1.36, "RPBE": 1.05}}, "along [11-1]": {"carried_in_r²SCAN_by": "Li in place of Cu, with one Cu vacancy", "activation_energy_eV": {"r²SCAN": 1.56, "PBEsol": 1.67, "RPBE": 1.34}}, "segregation_energy_eV_negative_if_bound": {"r²SCAN": -0.17, "PBEsol": -0.15, "RPBE": -0.15}, "easiest_top_over_the_lowest_state_in_the_perfect_crystal_eV": {"r²SCAN": 1.07, "PBEsol": 1.21, "RPBE": 0.91}, "easiest_direction_less_the_perfect_crystal_eV": {"r²SCAN": -0.65, "PBEsol": -0.64, "RPBE": -0.58}, "agreement": "The methods agree on the sign. In r²SCAN, PBEsol and RPBE the activation energy is lower along the boundary. They span 0.07 eV, or 11% of the largest.", "with_the_segregation_energy_counted": {"about": "That difference plus the segregation energy is the change in the activation energy of the flux of Li, while it's dilute and in equilibrium with the perfect crystal. A strongly bound one soon fills its sites, and then gains less.", "easiest_direction_less_the_perfect_crystal_eV": {"r²SCAN": -0.82, "PBEsol": -0.79, "RPBE": -0.72}, "agreement": "The methods agree on the sign. In r²SCAN, PBEsol and RPBE that flux has a lower activation energy along the boundary. They span 0.10 eV, or 12% of the largest."}, "log10_rates": {"about": "The common logarithm of (kT/h) exp(−E/kT), per second, with that activation energy as E. The prefactor is assumed, and entropies and correlation are left out, so it may be off by a few powers of ten.", "at_100_C": {"easiest direction": {"r²SCAN": -3.9, "PBEsol": -5.5, "RPBE": -1.3, "spread": 4.2}, "perfect crystal": {"r²SCAN": -12.6, "PBEsol": -14.1, "RPBE": -9.1, "spread": 5.0}}, "at_400_C": {"easiest direction": {"r²SCAN": 3.9, "PBEsol": 3.0, "RPBE": 5.3, "spread": 2.3}, "perfect crystal": {"r²SCAN": -1.0, "PBEsol": -1.8, "RPBE": 0.9, "spread": 2.7}}}}, "structures": {"of": "Li in place of Cu, with one Cu vacancy, at the boundary, relaxed in r²SCAN", "cell_A": [[5.0567, 6.1932, 0.0], [-5.0567, 6.1932, 0.0], [0.0, 0.0, 42.5377]], "boundary_at_z_A": 21.27, "symbols": "Cu Cu Cu Cu Cu Cu Cu Cu Cu Cu Cu Cu Cu Cu Cu Cu Cu Cu Cu Cu Cu Cu Cu Cu Cu Cu Cu Cu Cu Cu Cu Cu Cu Cu Cu Cu Cu Cu Cu Cu Cu Cu Cu Cu Cu Cu Cu Cu Cu Cu Cu Cu Cu Cu Cu Cu Cu Cu Cu Cu Cu Cu Cu Cu Cu Cu Cu Cu Cu Cu Cu Cu Cu Cu Cu Cu Cu Cu Cu Cu Cu Cu Cu Cu Cu Cu Cu Cu Cu Cu Cu Cu Cu Cu Cu Cu Cu Cu Cu Cu Cu Cu Cu Cu Cu Cu Cu Cu Cu Cu Cu Cu Cu Cu Cu Cu Cu Cu Cu Cu Cu Cu Cu Cu Cu Cu Cu Cu Cu Cu Cu Cu Cu Cu Cu Cu Cu Cu Cu Cu Cu Cu Cu Cu Cu Cu Cu Cu Cu Cu Cu Cu Cu Cu Cu Cu Cu Cu Cu Cu Cu Cu Cu Cu Cu Cu Cu Cu Cu Cu Cu Cu Cu Cu Cu Cu Cu Cu Cu Cu Cu Cu Cu Cu Cu Cu Cu Cu Cu Cu Cu Cu Cu Cu Cu Cu Cu Cu Cu Cu Cu Cu Cu Cu Cu Cu Cu Cu Cu Cu Cu Cu Cu Cu Cu Cu Cu Cu Cu Cu Cu Cu Cu Cu Cu Cu Cu Cu Cu Cu Li", "lowest_form_A": [[-1.26, 10.34, 0.87], [-2.53, 6.25, 0.92], [-2.53, 9.82, 40.98], [-1.26, 11.95, 41.42], [-1.26, 8.12, 42.4], [1.26, 4.15, 0.87], [0.0, 0.06, 0.92], [0.0, 3.63, 40.98], [1.26, 5.76, 41.42], [1.26, 1.93, 42.4], [1.26, 10.34, 0.87], [0.0, 6.25, 0.92], [0.0, 9.82, 40.98], [1.26, 11.95, 41.42], [1.26, 8.12, 42.4], [3.79, 10.34, 0.87], [2.53, 6.25, 0.92], [2.53, 9.82, 40.98], [3.79, 11.95, 41.42], [3.79, 8.12, 42.4], [-2.53, 8.51, 2.03], [-1.26, 6.56, 2.96], [-2.52, 10.66, 3.26], [-1.26, 8.69, 4.22], [-2.52, 6.62, 5.04], [-1.26, 10.75, 5.58], [-2.52, 8.71, 6.41], [-1.26, 6.63, 7.17], [-2.53, 10.76, 7.83], [-1.26, 8.7, 8.6], [-2.53, 6.63, 9.34], [-1.26, 10.76, 10.04], [-2.53, 8.69, 10.8], [-1.26, 6.62, 11.53], [-2.52, 10.75, 12.24], [-1.26, 8.68, 13.0], [-2.53, 6.62, 13.72], [-1.26, 10.74, 14.44], [-2.52, 8.68, 15.22], [-1.27, 6.63, 15.89], [-2.5, 10.74, 16.64], [-1.27, 8.73, 17.52], [-2.54, 6.62, 18.03], [-2.56, 8.62, 19.73], [-1.27, 6.54, 20.14], [-1.27, 8.27, 21.99], [-2.5, 12.19, 22.11], [-2.52, 10.01, 23.26], [-1.27, 12.01, 24.18], [-2.53, 7.88, 24.5], [-1.27, 9.88, 25.46], [-2.53, 11.95, 26.27], [-1.27, 7.82, 26.82], [-2.53, 9.86, 27.66], [-1.27, 11.93, 28.42], [-2.53, 7.8, 29.08], [-1.27, 9.86, 29.85], [-2.53, 11.93, 30.59], [-1.27, 7.8, 31.29], [-2.53, 9.86, 32.04], [-1.27, 11.92, 32.77], [-2.53, 7.8, 33.48], [-1.26, 9.86, 34.24], [-2.53, 11.92, 34.96], [-1.26, 7.8, 35.67], [-2.53, 9.86, 36.44], [-1.26, 11.92, 37.14], [-2.53, 7.8, 37.85], [-1.26, 9.86, 38.67], [-2.53, 11.91, 39.3], [-1.26, 7.8, 40.01], [0.0, 2.32, 2.03], [1.27, 0.36, 2.96], [0.0, 4.47, 3.26], [1.27, 2.49, 4.22], [0.0, 0.43, 5.04], [1.27, 4.56, 5.58], [0.0, 2.51, 6.41], [1.27, 0.44, 7.17], [0.0, 4.57, 7.83], [1.27, 2.51, 8.6], [0.0, 0.43, 9.34], [1.27, 4.56, 10.04], [0.0, 2.5, 10.79], [1.27, 0.43, 11.52], [0.0, 4.56, 12.24], [1.27, 2.49, 12.99], [-0.0, 0.42, 13.7], [1.27, 4.55, 14.43], [0.0, 2.48, 15.18], [1.25, 0.42, 15.89], [0.0, 4.54, 16.58], [1.27, 2.48, 17.41], [-0.03, 0.42, 18.06], [1.28, 4.53, 18.74], [0.03, 2.58, 19.65], [1.22, 0.34, 20.14], [1.29, 4.17, 21.12], [1.24, 1.96, 22.16], [-0.01, 6.08, 22.15], [0.01, 3.83, 23.3], [1.28, 5.8, 24.17], [0.0, 1.69, 24.59], [1.27, 3.68, 25.47], [0.0, 5.75, 26.26], [1.27, 1.62, 26.85], [-0.0, 3.67, 27.66], [1.26, 5.74, 28.41], [0.0, 1.61, 29.08], [1.26, 3.67, 29.85], [-0.0, 5.74, 30.58], [1.26, 1.6, 31.29], [-0.0, 3.67, 32.04], [1.26, 5.73, 32.77], [-0.0, 1.6, 33.48], [1.26, 3.67, 34.24], [-0.0, 5.73, 34.96], [1.26, 1.6, 35.67], [0.0, 3.67, 36.44], [1.26, 5.73, 37.14], [0.0, 1.61, 37.85], [1.26, 3.67, 38.67], [0.0, 5.72, 39.3], [1.26, 1.61, 40.01], [0.0, 8.51, 2.03], [1.27, 6.56, 2.96], [0.0, 10.66, 3.26], [1.27, 8.69, 4.22], [0.0, 6.62, 5.04], [1.27, 10.75, 5.58], [0.0, 8.71, 6.41], [1.27, 6.63, 7.17], [0.0, 10.76, 7.83], [1.26, 8.7, 8.6], [0.0, 6.63, 9.34], [1.26, 10.76, 10.04], [0.0, 8.69, 10.8], [1.26, 6.62, 11.52], [-0.0, 10.75, 12.24], [1.26, 8.68, 12.99], [0.0, 6.62, 13.72], [1.25, 10.74, 14.43], [-0.01, 8.68, 15.22], [1.28, 6.61, 15.89], [-0.03, 10.74, 16.64], [1.25, 8.67, 17.4], [0.0, 6.62, 18.03], [1.24, 10.72, 18.74], [0.03, 8.62, 19.73], [1.31, 6.54, 20.14], [1.24, 10.36, 21.12], [1.27, 8.15, 22.16], [-0.04, 12.19, 22.11], [-0.02, 10.01, 23.26], [1.24, 12.0, 24.17], [-0.01, 7.88, 24.5], [1.25, 9.88, 25.47], [-0.01, 11.95, 26.27], [1.25, 7.81, 26.85], [-0.01, 9.86, 27.66], [1.26, 11.93, 28.41], [-0.0, 7.8, 29.08], [1.26, 9.86, 29.85], [-0.0, 11.93, 30.59], [1.26, 7.8, 31.29], [-0.0, 9.86, 32.04], [1.26, 11.92, 32.77], [-0.0, 7.8, 33.48], [1.26, 9.86, 34.24], [0.0, 11.92, 34.96], [1.26, 7.8, 35.67], [0.0, 9.86, 36.44], [1.26, 11.92, 37.14], [0.0, 7.8, 37.85], [1.26, 9.86, 38.67], [0.0, 11.91, 39.3], [1.26, 7.8, 40.01], [2.53, 8.51, 2.03], [3.8, 6.56, 2.96], [2.53, 10.66, 3.26], [3.8, 8.69, 4.22], [2.53, 6.62, 5.04], [3.8, 10.75, 5.58], [2.53, 8.71, 6.41], [3.8, 6.63, 7.17], [2.53, 10.76, 7.83], [3.79, 8.7, 8.6], [2.53, 6.63, 9.34], [3.79, 10.76, 10.04], [2.53, 8.69, 10.79], [3.79, 6.62, 11.52], [2.53, 10.75, 12.24], [3.79, 8.68, 12.98], [2.53, 6.62, 13.7], [3.79, 10.74, 14.42], [2.53, 8.68, 15.18], [3.79, 6.61, 15.89], [2.52, 10.74, 16.58], [3.79, 8.67, 17.4], [2.55, 6.61, 18.06], [3.79, 10.74, 18.74], [2.49, 8.77, 19.66], [3.79, 6.86, 20.21], [3.79, 10.34, 21.15], [3.79, 8.13, 22.35], [2.53, 12.27, 22.15], [2.51, 10.02, 23.3], [3.79, 11.98, 24.19], [2.51, 7.89, 24.59], [3.79, 9.87, 25.48], [2.52, 11.94, 26.26], [3.79, 7.81, 26.86], [2.52, 9.86, 27.66], [3.79, 11.94, 28.4], [2.52, 7.8, 29.08], [3.79, 9.86, 29.85], [2.53, 11.93, 30.58], [3.79, 7.8, 31.29], [2.53, 9.86, 32.04], [3.79, 11.92, 32.77], [2.53, 7.8, 33.48], [3.79, 9.86, 34.24], [2.53, 11.92, 34.96], [3.79, 7.8, 35.67], [2.53, 9.86, 36.44], [3.79, 11.92, 37.14], [2.53, 7.8, 37.85], [3.79, 9.86, 38.67], [2.53, 11.91, 39.3], [3.79, 7.8, 40.01], [-1.27, 10.76, 19.64]], "top_of_the_easiest_route_A": [[-1.26, 10.34, 0.87], [-2.53, 6.25, 0.92], [-2.53, 9.82, 40.98], [-1.26, 11.95, 41.42], [-1.26, 8.12, 42.4], [1.26, 4.15, 0.87], [0.0, 0.06, 0.92], [0.0, 3.63, 40.98], [1.26, 5.76, 41.42], [1.26, 1.93, 42.4], [1.26, 10.34, 0.87], [0.0, 6.25, 0.92], [0.0, 9.82, 40.98], [1.26, 11.95, 41.42], [1.26, 8.12, 42.4], [3.79, 10.34, 0.87], [2.53, 6.25, 0.92], [2.53, 9.82, 40.98], [3.79, 11.95, 41.42], [3.79, 8.12, 42.4], [-2.53, 8.51, 2.02], [-1.26, 6.56, 2.95], [-2.52, 10.67, 3.25], [-1.26, 8.69, 4.21], [-2.53, 6.63, 5.03], [-1.26, 10.76, 5.57], [-2.53, 8.72, 6.4], [-1.26, 6.64, 7.16], [-2.53, 10.77, 7.81], [-1.26, 8.71, 8.58], [-2.53, 6.64, 9.32], [-1.27, 10.77, 10.02], [-2.53, 8.7, 10.77], [-1.27, 6.64, 11.5], [-2.53, 10.76, 12.21], [-1.27, 8.7, 12.96], [-2.53, 6.63, 13.68], [-1.27, 10.76, 14.4], [-2.53, 8.7, 15.16], [-1.26, 6.63, 15.86], [-2.55, 10.75, 16.61], [-1.25, 8.69, 17.35], [-2.53, 6.63, 18.0], [-1.26, 10.75, 18.74], [-2.49, 8.69, 19.53], [-1.26, 6.55, 20.12], [-1.4, 10.34, 21.12], [-2.55, 12.21, 22.13], [-2.56, 10.05, 23.37], [-1.26, 12.06, 24.18], [-2.54, 7.92, 24.7], [-1.27, 9.94, 25.51], [-2.54, 12.0, 26.28], [-1.26, 7.87, 26.91], [-2.53, 9.92, 27.7], [-1.27, 11.98, 28.43], [-2.53, 7.85, 29.12], [-1.27, 9.91, 29.88], [-2.53, 11.97, 30.61], [-1.27, 7.84, 31.32], [-2.53, 9.9, 32.06], [-1.27, 11.96, 32.79], [-2.53, 7.83, 33.5], [-1.27, 9.89, 34.26], [-2.53, 11.95, 34.97], [-1.26, 7.82, 35.68], [-2.53, 9.88, 36.46], [-1.26, 11.93, 37.15], [-2.53, 7.81, 37.85], [-1.26, 9.87, 38.68], [-2.53, 11.92, 39.31], [-1.26, 7.8, 40.01], [0.0, 2.32, 2.02], [1.27, 0.37, 2.95], [0.0, 4.47, 3.25], [1.27, 2.5, 4.21], [0.0, 0.44, 5.03], [1.27, 4.57, 5.57], [0.0, 2.52, 6.4], [1.26, 0.45, 7.16], [0.0, 4.58, 7.81], [1.26, 2.52, 8.58], [-0.0, 0.45, 9.32], [1.26, 4.58, 10.02], [-0.0, 2.51, 10.77], [1.26, 0.44, 11.5], [-0.0, 4.57, 12.21], [1.26, 2.51, 12.96], [-0.01, 0.44, 13.68], [1.26, 4.57, 14.41], [-0.01, 2.5, 15.16], [1.26, 0.44, 15.85], [0.01, 4.56, 16.61], [1.25, 2.51, 17.37], [-0.01, 0.43, 18.01], [1.25, 4.54, 18.93], [-0.07, 2.49, 19.52], [1.27, 0.49, 20.16], [1.22, 2.98, 21.49], [0.02, 5.97, 22.11], [-0.02, 3.84, 23.37], [1.24, 5.88, 24.18], [0.0, 1.73, 24.63], [1.25, 3.75, 25.52], [-0.01, 5.81, 26.29], [1.25, 1.68, 26.91], [-0.01, 3.72, 27.7], [1.26, 5.79, 28.44], [-0.01, 1.66, 29.12], [1.26, 3.71, 29.88], [-0.0, 5.78, 30.61], [1.26, 1.64, 31.32], [-0.0, 3.7, 32.06], [1.26, 5.76, 32.79], [-0.0, 1.63, 33.5], [1.26, 3.69, 34.25], [-0.0, 5.75, 34.97], [1.26, 1.62, 35.68], [0.0, 3.68, 36.46], [1.26, 5.74, 37.15], [0.0, 1.62, 37.85], [1.26, 3.67, 38.68], [0.0, 5.72, 39.31], [1.27, 1.61, 40.01], [0.0, 8.52, 2.02], [1.27, 6.56, 2.95], [0.0, 10.67, 3.25], [1.27, 8.69, 4.21], [0.0, 6.63, 5.03], [1.27, 10.76, 5.57], [0.0, 8.72, 6.4], [1.26, 6.64, 7.16], [0.0, 10.77, 7.81], [1.26, 8.71, 8.58], [-0.0, 6.64, 9.32], [1.26, 10.77, 10.02], [-0.0, 8.7, 10.77], [1.26, 6.64, 11.5], [-0.01, 10.76, 12.21], [1.26, 8.7, 12.95], [-0.0, 6.63, 13.68], [1.26, 10.76, 14.39], [0.0, 8.69, 15.15], [1.26, 6.64, 15.86], [-0.0, 10.75, 16.57], [1.26, 8.69, 17.39], [0.0, 6.62, 18.03], [1.26, 10.77, 18.75], [-0.02, 8.72, 19.65], [1.25, 6.67, 20.17], [1.2, 10.33, 21.13], [1.28, 8.12, 22.28], [0.02, 12.26, 22.13], [-0.02, 10.04, 23.3], [1.27, 12.04, 24.18], [-0.01, 7.94, 24.64], [1.26, 9.93, 25.5], [-0.0, 12.0, 26.28], [1.26, 7.87, 26.89], [-0.0, 9.92, 27.69], [1.26, 11.98, 28.44], [-0.0, 7.85, 29.12], [1.26, 9.91, 29.88], [-0.0, 11.97, 30.61], [1.26, 7.84, 31.31], [-0.0, 9.9, 32.06], [1.26, 11.96, 32.79], [-0.0, 7.83, 33.5], [1.26, 9.89, 34.26], [-0.0, 11.95, 34.97], [1.26, 7.82, 35.68], [0.0, 9.88, 36.46], [1.26, 11.93, 37.15], [0.0, 7.81, 37.86], [1.26, 9.87, 38.68], [0.0, 11.92, 39.31], [1.27, 7.8, 40.01], [2.53, 8.52, 2.02], [3.8, 6.56, 2.95], [2.53, 10.67, 3.25], [3.8, 8.69, 4.21], [2.53, 6.63, 5.03], [3.8, 10.76, 5.57], [2.53, 8.72, 6.4], [3.79, 6.64, 7.16], [2.53, 10.77, 7.81], [3.79, 8.71, 8.58], [2.53, 6.64, 9.32], [3.79, 10.77, 10.02], [2.53, 8.7, 10.77], [3.79, 6.64, 11.5], [2.53, 10.76, 12.21], [3.79, 8.7, 12.96], [2.52, 6.63, 13.68], [3.79, 10.76, 14.4], [2.52, 8.7, 15.15], [3.78, 6.62, 15.86], [2.52, 10.76, 16.56], [3.76, 8.68, 17.34], [2.51, 6.62, 18.05], [3.77, 10.73, 18.72], [2.51, 8.73, 19.68], [3.78, 6.59, 20.15], [3.87, 10.31, 21.11], [3.86, 8.14, 22.23], [2.51, 12.18, 22.1], [2.52, 10.03, 23.29], [3.78, 12.06, 24.17], [2.53, 7.93, 24.6], [3.77, 9.94, 25.52], [2.52, 12.0, 26.29], [3.78, 7.87, 26.89], [2.52, 9.92, 27.69], [3.78, 11.98, 28.44], [2.52, 7.85, 29.12], [3.78, 9.91, 29.88], [2.52, 11.97, 30.61], [3.79, 7.84, 31.32], [2.52, 9.9, 32.06], [3.79, 11.96, 32.79], [2.53, 7.83, 33.5], [3.79, 9.89, 34.26], [2.53, 11.95, 34.97], [3.79, 7.82, 35.68], [2.53, 9.88, 36.46], [3.79, 11.93, 37.15], [2.53, 7.81, 37.86], [3.79, 9.87, 38.68], [2.53, 11.92, 39.31], [3.8, 7.8, 40.01], [-1.36, 8.11, 22.2]]}, "notes_on_the_results": {"doubts": ["For Li in place of Cu, with one Cu vacancy, at the boundary: in this narrow cell it can travel through its periodic image, by a closed row of displaced atoms or by leaving a part of itself behind, which is no lone defect's route. Such forms, and the hops whose proposed paths do so, were set aside. ", "For Li as an interstitial, or on a site beside an interstitial Cu atom, at the boundary: at its highest point in either direction the two sides have sheared by 0.5 Å, which one defect couldn't do to a wide boundary, so that barrier may depend on the cell's width."]}, "run_times": ["search for forms and paths on the learned potential PET-MAD, 28 runs (107 to 233 atoms): 1 to 1,840 s each on 8 vCPUs (AMD EPYC, AMD EPYC 9755, Intel Xeon).", "search for forms and paths on the learned potential PET-MAD, 3 runs (231 to 233 atoms): 2,391 to 9,924 s each on 16 vCPUs (AMD EPYC 9755).", "force constants on the learned potential PET-MAD, from which DFT's optimiser starts, 51 runs (231 to 233 atoms): 78 to 587 s each on 8 vCPUs (AMD EPYC 9755).", "r²SCAN relaxations of forms, paths and saddles in the DFT code, 57 runs (231 to 233 atoms): 14 to 120 s each on one H100.", "r²SCAN single point, with a search for lower electronic states, in the DFT code, 34 runs (107 to 233 atoms): 32 to 149 s each on one H100.", "PBEsol stresses of the perfect crystal, for its lattice, in the DFT code (1 atoms): 4 s on 16 vCPUs (AMD EPYC).", "PBEsol single point, with a search for lower electronic states, in the DFT code, 13 runs (231 to 233 atoms): 42 to 64 s each on one H100.", "RPBE stresses of the perfect crystal, for its lattice, in the DFT code (1 atoms): 5 s on 16 vCPUs (AMD EPYC).", "RPBE single point, with a search for lower electronic states, in the DFT code, 13 runs (231 to 233 atoms): 43 to 52 s each on one H100.", "r²SCAN single point, with a search for lower electronic states, in the DFT code (232 atoms): 110 s on one H200.", "PBEsol single point, with a search for lower electronic states, in the DFT code (232 atoms): 45 s on one H200.", "RPBE single point, with a search for lower electronic states, in the DFT code (232 atoms): 41 s on one H200.", "r²SCAN relaxations of forms, paths and saddles in the DFT code, 10 runs (107 to 108 atoms): 175 to 416 s each on 8 vCPUs (AMD EPYC 9755).", "PBEsol single point, with a search for lower electronic states, in the DFT code, 5 runs (107 to 108 atoms): 311 to 696 s each on 8 vCPUs (AMD EPYC, AMD EPYC 9755).", "RPBE single point, with a search for lower electronic states, in the DFT code, 5 runs (107 to 108 atoms): 339 to 701 s each on 8 vCPUs (AMD EPYC, AMD EPYC 9755).", "r²SCAN single point, with a search for lower electronic states, in the DFT code (108 atoms): 371 s on 16 vCPUs (AMD EPYC)."]}